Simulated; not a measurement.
{"formula": "Tl2Pb(SeO4)2", "space_group": "R-3m", "property": "point defect", "of": {"defect": "Pb vacancy"}, "method": {"name": "r²SCAN+rVV10 supercell at one k-point, searched from several starting structures in PBEsol, corrected for its size, and set against HSE06's band edges", "program": "VASP 6.6.1, with our DFT code for the band edges and the permittivity, and pydefect 0.10.1 for the correction"}, "notes": ["The remaining notes are on the crystal's structure and ground state.", "The gap in r²SCAN+rVV10 is typically 20 to 30% too narrow, by our tests.", "With spin–orbit coupling a gap in r²SCAN+rVV10 is usually too narrow, so it needn't be nearer the real one than the gap without."], "caution": "Some of these results are doubtful; see the notes after them.", "structure": {"cell": {"a": 5.724, "c": 21.971}, "sites": [["Tl", "6c", 0, 0, 0.2002], ["Pb", "3a", 0, 0, 0], ["Se", "6c", 0, 0, 0.3965], ["O", "6c", 0, 0, 0.3218], ["O", "18h", 0.157, 0.843, 0.5779]], "relaxed_in": "r²SCAN+rVV10", "starting_structure": "a calculated one from the Materials Cloud three-dimensional crystals database, as copied in the data set Massive Atomic Diversity"}, "values": {"stable_charges": null, "transition_levels": null, "formation_energy_with_fermi_level_at_valence_band_top_eV": null, "formation_energy_with_fermi_level_in_mid_gap_eV": null}, "ground_state": {"method": "r²SCAN+rVV10", "program": "our DFT code", "energy_above_hull_meV_per_atom": 0, "magnetic_order": "none"}, "notes_on_the_results": {"notes": ["By its imaginary polar vibration the perfect crystal would distort at 0 K, and these numbers are for the undistorted form.", "Charges from +2 to −2 were calculated, in a supercell of 52 atoms whose images lie 9.9 Å apart. There, at one mean-value k-point, away from Γ, VASP relaxed eight defect structures with PBEsol, and then, with r²SCAN+rVV10, the best at each charge that the defect held. A relaxation stops, often at its first step in the second functional, once it is predicted to gain under 4 meV more in the first or 8 meV in the second, and that gain is counted. One that runs out of steps may have up to 50 meV left. The size correction (after Kumagai and Oba) uses a static permittivity taken as 17 to 72 by axis. In our DFT code's perturbation theory with r²SCAN a polar vibration is imaginary, at 22i cm⁻¹, so the crystal has no static permittivity of its own, and that vibration is taken as real and very soft.", "The band edges are HSE06's, by our DFT code, 4.9 eV apart. Aligned by the mean electrostatic potential, HSE06's valence-band top lies 0.47 eV below r²SCAN+rVV10's, and its conduction-band bottom 0.48 eV above r²SCAN+rVV10's, whose gap is 3.91 eV with the supercell's settings. These values leave out spin–orbit coupling, which narrows the ground state's gap by 0.23 eV. Unless it is said below, a deep level stays put while those edges move, so its depth changes by that edge's shift.", "The defect's levels aren't settled, since at a charge of 0 the whole cell rearranged. Started from the same rearrangement, the perfect supercell falls by 0.10 eV in PBEsol, so at the search's rough settings the crystal itself isn't stable.", "The study goes on without counting those runs of the defect, so none of the numbers below is settled. That leaves no calculated state at a charge of 0, though one there may be stable. It may lie far lower, so any formation energy below may be far too high, and any charge beyond those that were calculated is a guess. As the Fermi level rises through the gap, the defect's charge goes from 0 to −1, then −2. (0/−1) isn't settled: at a charge of 0, a state that holds its hole may be missing. (−1/−2) isn't settled: at a charge of −1, not every starting structure settled in the search for a distortion that traps its hole. It isn't known whether the defect can turn positive.", "At a charge of −2, its 6 nearest O (at first 2.62 Å away) move about 0.15 Å outwards.", "Formation energy, not settled: 0.53 eV with the Fermi level in mid-gap (5.30 eV or less at the valence-band top and −4.33 eV at the conduction-band bottom), with a chemical potential, counted from the element at 0 K, of −2.48 eV for Pb, in equilibrium with solid PbSeO₃ from the Materials Project, solid TlSeO₃ (structure by analogy) and solid Tl₂SeO₃ from OQMD. By these energies the crystal can't form from O₂ at 1000 K and 1 bar (−1.10 eV for O), so the growth that needs the least of that gas is taken, whether or not it is the best. Under the conditions that favour it least, it costs 0.78 eV more. Where the energy is below zero, the defect would form until it had moved the Fermi level.", "At a charge of +2 and 0 at least one starting structure didn't settle, or rearranged the whole cell, and is left out. At a charge of 0 or above, the vacancy's holes can bond the anions around it in many ways. So further starting structures brought those anions together, or moved one towards the empty site. The most promising new structures, if any, were also relaxed in r²SCAN+rVV10, and count where it finds them clearly lower. A still lower one isn't ruled out.", "These further numbers aren't settled. A state at a charge of 0 isn't counted, since the whole cell rearranged. If it is counted, then by r²SCAN+rVV10's own states, at 0 and −2, (0/−2) lies 0.91 eV above the valence-band top. A rearranged cell's energy may include the 0.10 eV that the perfect supercell gains too. At a charge of −1 the search for a trapped hole found one that is bound by 1.31 eV, but without the hole that structure relaxes in PBEsol to 0.19 eV below the counted one at −2. The distortion that traps the hole costs 0.90 eV, so that its light would peak at 2.65 eV. With a calculated band mass of 2.4 free-electron masses, a hydrogen-like model would bind the hole at a charge of −1 by roughly 0.067 eV."], "on_the_method": {"known_error": "This sort of defect wasn't checked systematically, but donors' levels deeper than 0.1 eV were 0.4 eV from measured ones on average, and anion vacancies' 0.6 eV; formation energies were 0.5 eV off for Schottky and Frenkel pairs, nearly all in halides, and a like calculation of neutral oxygen vacancies was 0.8 eV off."}}, "run_times": {"this_property": ["Our DFT code, r²SCAN single point, 2 runs (13 atoms): 6 s (50 k-points) and 10 s (196 k-points) on 4 vCPUs (AMD EPYC).", "Our DFT code, r²SCAN single point with band energies, 3 runs (13 atoms, 50 k-points): from 8 s (bands at 30 k-points) to 12 s (bands at 47 k-points) on 4 vCPUs (AMD EPYC), summing to 29 s.", "Our DFT code, HSE06 single point with band energies (13 atoms, 25 k-points, bands at 7 k-points): 65 s on 16 vCPUs (AMD EPYC).", "Our DFT code, r²SCAN single point with band energies (13 atoms, 108 k-points, bands at 4 k-points): 9 s on 4 vCPUs (AMD EPYC).", "Our DFT code, r²SCAN DFPT Γ-point phonons, permittivity and Born charges with their ground state (13 atoms, 50 k-points, further k-points of its own for the field's response): 21 s on 16 vCPUs (AMD EPYC).", "pydefect, finite-size charge corrections, 12 runs: 2 to 3 s each on 4 vCPUs, summing to 32 s.", "Its runs, timed or not, include those on the perfect crystal, and any on an element, but not those behind its hull of competing phases."]}}